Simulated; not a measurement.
{"material": "amorphous Al₀.₇Ga₀.₃O₁.₂₉N₀.₁₄ on 4H-SiC", "family": "amorphous insulators on GaN and silicon carbide", "design": {"channel": "4H-SiC", "host": "Al", "guest": "Ga", "share": 0.3, "nitrogen": 0.1}, "what": "one periodic stack of amorphous Al₀.₇Ga₀.₃O₁.₂₉N₀.₁₄ and 4H-SiC(0001), with two interfaces", "formula": "Al35Ga15C120H24N8O75Si120", "method": "Quenched from the melt with the learned potential PET-MAD, and partly relaxed in r²SCAN with the channel's inner planes held. The barriers use this stack's line-up, HSE06 edges for the channel, and dielectric-dependent PBE0 edges for the vibrating glass. The channel is two mirrored halves, whose backs are capped with hydrogen and face each other across a gap.", "check_against_measurements": {"summary": "Barriers for holes were compared with 18 photoemission values from three groups, mostly of simple oxides on GaN. A change of insulator within one group's values was 0.63 eV off, against 1.03 eV for predicting no change, but among the metal oxides alone it was hardly better than predicting no change. Barriers for electrons failed the same check (1.6 eV off, no better than no change), and oxynitrides, the interface's own dipole and the other properties are unchecked.", "properties": {"barrier for holes": {"bar": "missed, with an error in a change of 0.63 eV, where 0.5 was allowed and predicting no change gives 1.03", "least_change_taken_as_resolved": "0.65 eV"}}, "failed": {"barrier for electrons": "an error in a change of 1.63 eV, against a bar of 0.50 and 1.60 for predicting no change"}}, "known_limit": "Against 12 measured cases on GaN and SiC, ten of this method's conduction edges were within about 0.8 eV, as often high as low. MgO's was about 3 eV too low, and that of an oxide of Al and Ti 1.5 eV too high. So a change in the barrier for electrons between insulators was no better than predicting none.", "caveats": ["By our own rule, a cell is partly crystallised if its cations' strongest Bragg peak is over half a perfect crystal's. Glassy ones have 0.15 to 0.4 of it, and some lie between.", "The hybrid's gaps of these glasses can miss those of real films by about 2 eV either way. Silica's is 9.9 eV against a measured 8.9 (Afanas'ev and Stesmans, 2000), and MgO's barriers on GaN are 2.3 eV for holes and 0.1 for electrons, against a measured 1.2 and 2.8 (Supardan and colleagues, 2019)."], "against_photoemission": "This very pair wasn't compared. In the check's Al₂O₃ on 4H-SiC, the insulator's conduction edge over the channel's valence edge is 0.82 eV below one group's measured value, and the barrier for holes is 0.71 eV above one group's measured value. Nitrogen moves the valence edge, and this design may miss by another amount.", "quench_ps": 13.8, "partly_crystallised": false, "strongest_bragg_peak_of_the_cations": 0.472, "barriers_ev": {"electrons": -0.097, "holes": 2.468}, "r2scan_gap_at_one_k_point_ev": 2.104, "largest_force_left_ev_angstrom": 0.054, "structure_from_learned_potential": {"lattice_angstrom": [[9.228, 5.328, 0.0], [-9.228, 5.328, 0.0], [0.0, 0.0, 44.946]], "sites_fractional": [["Si", 0.0026, 0.5094, 0.611], ["Si", 0.1672, 0.8366, 0.6087], ["Si", 0.0002, 0.0075, 0.6104], ["Si", 0.1712, 0.3364, 0.6083], ["Si", 0.3283, 0.6659, 0.6114], ["Si", 0.3354, 0.1713, 0.607], ["Si", 0.5003, 0.5021, 0.6075], ["Si", 0.6694, 0.8408, 0.6113], ["Si", 0.5035, 0.0038, 0.6087], ["Si", 0.6674, 0.3376, 0.6095], ["Si", 0.8323, 0.6717, 0.6116], ["Si", 0.8363, 0.1708, 0.6098], ["C", 0.1674, 0.6712, 0.5953], ["C", 0.3355, 0.0027, 0.5955], ["C", 0.1672, 0.1685, 0.5947], ["C", 0.3343, 0.5038, 0.5953], ["C", 0.4996, 0.8339, 0.5973], ["C", 0.5013, 0.3359, 0.594], ["C", 0.668, 0.6728, 0.5967], ["C", 0.8336, 0.0038, 0.5954], ["C", 0.6696, 0.1705, 0.596], ["C", 0.835, 0.5058, 0.5965], ["C", 0.9996, 0.838, 0.597], ["C", 0.0028, 0.3394, 0.597], ["Si", 0.1666, 0.6672, 0.5537], ["Si", 0.3337, 0.0, 0.5533], ["Si", 0.1663, 0.1666, 0.5532], ["Si", 0.3333, 0.5009, 0.5535], ["Si", 0.4999, 0.8329, 0.5543], ["Si", 0.5004, 0.3337, 0.5529], ["Si", 0.6674, 0.6683, 0.5541], ["Si", 0.8331, 0.0003, 0.5538], ["Si", 0.6675, 0.1674, 0.5538], ["Si", 0.8339, 0.5015, 0.5543], ["Si", 0.9993, 0.8337, 0.5542], ["Si", 0.0002, 0.3346, 0.5542], ["C", 0.1667, 0.5, 0.5398], ["C", 0.3333, 0.8333, 0.5398], ["C", 0.1667, 1.0, 0.5398], ["C", 0.3333, 0.3333, 0.5398], ["C", 0.5, 0.6667, 0.5398], ["C", 0.5, 0.1667, 0.5398], ["C", 0.6667, 0.5, 0.5398], ["C", 0.8333, 0.8333, 0.5398], ["C", 0.6667, 1.0, 0.5398], ["C", 0.8333, 0.3333, 0.5398], ["C", 0.0, 0.6667, 0.5398], ["C", 0.0, 0.1667, 0.5398], ["Si", 0.1667, 0.5, 0.4977], ["Si", 0.3333, 0.8333, 0.4977], ["Si", 0.1667, 1.0, 0.4977], ["Si", 0.3333, 0.3333, 0.4977], ["Si", 0.5, 0.6667, 0.4977], ["Si", 0.5, 0.1667, 0.4977], ["Si", 0.6667, 0.5, 0.4977], ["Si", 0.8333, 0.8333, 0.4977], ["Si", 0.6667, 1.0, 0.4977], ["Si", 0.8333, 0.3333, 0.4977], ["Si", 0.0, 0.6667, 0.4977], ["Si", 0.0, 0.1667, 0.4977], ["C", 0.1667, 0.6667, 0.4836], ["C", 0.3333, 0.0, 0.4836], ["C", 0.1667, 0.1667, 0.4836], ["C", 0.3333, 0.5, 0.4836], ["C", 0.5, 0.8333, 0.4836], ["C", 0.5, 0.3333, 0.4836], ["C", 0.6667, 0.6667, 0.4836], ["C", 0.8333, 0.0, 0.4836], ["C", 0.6667, 0.1667, 0.4836], ["C", 0.8333, 0.5, 0.4836], ["C", 0.0, 0.8333, 0.4836], ["C", 0.0, 0.3333, 0.4836], ["Si", 0.1667, 0.6667, 0.4416], ["Si", 0.3333, 0.0, 0.4416], ["Si", 0.1667, 0.1667, 0.4416], ["Si", 0.3333, 0.5, 0.4416], ["Si", 0.5, 0.8333, 0.4416], ["Si", 0.5, 0.3333, 0.4416], ["Si", 0.6667, 0.6667, 0.4416], ["Si", 0.8333, 0.0, 0.4416], ["Si", 0.6667, 0.1667, 0.4416], ["Si", 0.8333, 0.5, 0.4416], ["Si", 0.0, 0.8333, 0.4416], ["Si", 0.0, 0.3333, 0.4416], ["C", 1.0, 0.5, 0.4278], ["C", 0.1667, 0.8333, 0.4278], ["C", 0.0, 0.0, 0.4278], ["C", 0.1667, 0.3333, 0.4278], ["C", 0.3333, 0.6667, 0.4278], ["C", 0.3333, 0.1667, 0.4278], ["C", 0.5, 0.5, 0.4278], ["C", 0.6667, 0.8333, 0.4278], ["C", 0.5, 1.0, 0.4278], ["C", 0.6667, 0.3333, 0.4278], ["C", 0.8333, 0.6667, 0.4278], ["C", 0.8333, 0.1667, 0.4278], ["Si", 1.0, 0.5, 0.3856], ["Si", 0.1667, 0.8333, 0.3856], ["Si", 0.0, 0.0, 0.3856], ["Si", 0.1667, 0.3333, 0.3856], ["Si", 0.3333, 0.6667, 0.3856], ["Si", 0.3333, 0.1667, 0.3856], ["Si", 0.5, 0.5, 0.3856], ["Si", 0.6667, 0.8333, 0.3856], ["Si", 0.5, 1.0, 0.3856], ["Si", 0.6667, 0.3333, 0.3856], ["Si", 0.8333, 0.6667, 0.3856], ["Si", 0.8333, 0.1667, 0.3856], ["C", 0.1667, 0.6667, 0.3716], ["C", 0.3333, 0.0, 0.3716], ["C", 0.1667, 0.1667, 0.3716], ["C", 0.3333, 0.5, 0.3716], ["C", 0.5, 0.8333, 0.3716], ["C", 0.5, 0.3333, 0.3716], ["C", 0.6667, 0.6667, 0.3716], ["C", 0.8333, 0.0, 0.3716], ["C", 0.6667, 0.1667, 0.3716], ["C", 0.8333, 0.5, 0.3716], ["C", 0.0, 0.8333, 0.3716], ["C", 0.0, 0.3333, 0.3716], ["H", 0.1667, 0.6667, 0.3478], ["H", 0.3333, 0.0, 0.3478], ["H", 0.1667, 0.1667, 0.3478], ["H", 0.3333, 0.5, 0.3478], ["H", 0.5, 0.8333, 0.3478], ["H", 0.5, 0.3333, 0.3478], ["H", 0.6667, 0.6667, 0.3478], ["H", 0.8333, 0.0, 0.3478], ["H", 0.6667, 0.1667, 0.3478], ["H", 0.8333, 0.5, 0.3478], ["H", 0.0, 0.8333, 0.3478], ["H", 0.0, 0.3333, 0.3478], ["Si", 0.999, 0.5041, 0.9976], ["Si", 0.1668, 0.8346, 0.9997], ["Si", 0.0062, 0.0045, 0.9993], ["Si", 0.1638, 0.3354, 0.0001], ["Si", 0.3308, 0.6683, 0.9998], ["Si", 0.3328, 0.17, 0.0006], ["Si", 0.5046, 0.504, 0.0006], ["Si", 0.6644, 0.8328, 0.9997], ["Si", 0.4993, 0.998, 0.9991], ["Si", 0.6654, 0.336, 0.0007], ["Si", 0.8359, 0.6765, 0.9996], ["Si", 0.8311, 0.1679, 0.9968], ["C", 0.1658, 0.6676, 0.0138], ["C", 0.334, 0.0026, 0.0132], ["C", 0.1671, 0.1696, 0.0146], ["C", 0.3347, 0.5024, 0.013], ["C", 0.4993, 0.8327, 0.0143], ["C", 0.4994, 0.3352, 0.0144], ["C", 0.6683, 0.6702, 0.0144], ["C", 0.8347, 0.0015, 0.0117], ["C", 0.666, 0.168, 0.0129], ["C", 0.8326, 0.5048, 0.0129], ["C", 0.0021, 0.8375, 0.0141], ["C", 0.9964, 0.3349, 0.0128], ["Si", 0.1664, 0.6666, 0.0557], ["Si", 0.3335, 0.0003, 0.0556], ["Si", 0.1663, 0.1668, 0.0562], ["Si", 0.3336, 0.5006, 0.0557], ["Si", 0.4998, 0.8331, 0.056], ["Si", 0.4998, 0.3335, 0.0563], ["Si", 0.6671, 0.6674, 0.0562], ["Si", 0.8338, 0.0006, 0.055], ["Si", 0.6669, 0.1669, 0.0554], ["Si", 0.8337, 0.5011, 0.0554], ["Si", 0.0003, 0.834, 0.056], ["Si", 0.9987, 0.3335, 0.0551], ["C", 0.1667, 0.5, 0.0699], ["C", 0.3333, 0.8333, 0.0699], ["C", 0.1667, 1.0, 0.0699], ["C", 0.3333, 0.3333, 0.0699], ["C", 0.5, 0.6667, 0.0699], ["C", 0.5, 0.1667, 0.0699], ["C", 0.6667, 0.5, 0.0699], ["C", 0.8333, 0.8333, 0.0699], ["C", 0.6667, 1.0, 0.0699], ["C", 0.8333, 0.3333, 0.0699], ["C", 0.0, 0.6667, 0.0699], ["C", 0.0, 0.1667, 0.0699], ["Si", 0.1667, 0.5, 0.112], ["Si", 0.3333, 0.8333, 0.112], ["Si", 0.1667, 1.0, 0.112], ["Si", 0.3333, 0.3333, 0.112], ["Si", 0.5, 0.6667, 0.112], ["Si", 0.5, 0.1667, 0.112], ["Si", 0.6667, 0.5, 0.112], ["Si", 0.8333, 0.8333, 0.112], ["Si", 0.6667, 1.0, 0.112], ["Si", 0.8333, 0.3333, 0.112], ["Si", 0.0, 0.6667, 0.112], ["Si", 0.0, 0.1667, 0.112], ["C", 0.1667, 0.6667, 0.1261], ["C", 0.3333, 0.0, 0.1261], ["C", 0.1667, 0.1667, 0.1261], ["C", 0.3333, 0.5, 0.1261], ["C", 0.5, 0.8333, 0.1261], ["C", 0.5, 0.3333, 0.1261], ["C", 0.6667, 0.6667, 0.1261], ["C", 0.8333, 0.0, 0.1261], ["C", 0.6667, 0.1667, 0.1261], ["C", 0.8333, 0.5, 0.1261], ["C", 0.0, 0.8333, 0.1261], ["C", 0.0, 0.3333, 0.1261], ["Si", 0.1667, 0.6667, 0.1681], ["Si", 0.3333, 0.0, 0.1681], ["Si", 0.1667, 0.1667, 0.1681], ["Si", 0.3333, 0.5, 0.1681], ["Si", 0.5, 0.8333, 0.1681], ["Si", 0.5, 0.3333, 0.1681], ["Si", 0.6667, 0.6667, 0.1681], ["Si", 0.8333, 0.0, 0.1681], ["Si", 0.6667, 0.1667, 0.1681], ["Si", 0.8333, 0.5, 0.1681], ["Si", 0.0, 0.8333, 0.1681], ["Si", 0.0, 0.3333, 0.1681], ["C", 1.0, 0.5, 0.1819], ["C", 0.1667, 0.8333, 0.1819], ["C", 0.0, 0.0, 0.1819], ["C", 0.1667, 0.3333, 0.1819], ["C", 0.3333, 0.6667, 0.1819], ["C", 0.3333, 0.1667, 0.1819], ["C", 0.5, 0.5, 0.1819], ["C", 0.6667, 0.8333, 0.1819], ["C", 0.5, 1.0, 0.1819], ["C", 0.6667, 0.3333, 0.1819], ["C", 0.8333, 0.6667, 0.1819], ["C", 0.8333, 0.1667, 0.1819], ["Si", 1.0, 0.5, 0.2241], ["Si", 0.1667, 0.8333, 0.2241], ["Si", 0.0, 0.0, 0.2241], ["Si", 0.1667, 0.3333, 0.2241], ["Si", 0.3333, 0.6667, 0.2241], ["Si", 0.3333, 0.1667, 0.2241], ["Si", 0.5, 0.5, 0.2241], ["Si", 0.6667, 0.8333, 0.2241], ["Si", 0.5, 1.0, 0.2241], ["Si", 0.6667, 0.3333, 0.2241], ["Si", 0.8333, 0.6667, 0.2241], ["Si", 0.8333, 0.1667, 0.2241], ["C", 0.1667, 0.6667, 0.2381], ["C", 0.3333, 0.0, 0.2381], ["C", 0.1667, 0.1667, 0.2381], ["C", 0.3333, 0.5, 0.2381], ["C", 0.5, 0.8333, 0.2381], ["C", 0.5, 0.3333, 0.2381], ["C", 0.6667, 0.6667, 0.2381], ["C", 0.8333, 0.0, 0.2381], ["C", 0.6667, 0.1667, 0.2381], ["C", 0.8333, 0.5, 0.2381], ["C", 0.0, 0.8333, 0.2381], ["C", 0.0, 0.3333, 0.2381], ["H", 0.1667, 0.6667, 0.2619], ["H", 0.3333, 0.0, 0.2619], ["H", 0.1667, 0.1667, 0.2619], ["H", 0.3333, 0.5, 0.2619], ["H", 0.5, 0.8333, 0.2619], ["H", 0.5, 0.3333, 0.2619], ["H", 0.6667, 0.6667, 0.2619], ["H", 0.8333, 0.0, 0.2619], ["H", 0.6667, 0.1667, 0.2619], ["H", 0.8333, 0.5, 0.2619], ["H", 0.0, 0.8333, 0.2619], ["H", 0.0, 0.3333, 0.2619], ["O", 0.2929, 0.1947, 0.8546], ["O", 0.5283, 0.8936, 0.7006], ["O", 0.1217, 0.0531, 0.7489], ["N", 0.1563, 0.2272, 0.8121], ["O", 0.1709, 0.672, 0.8324], ["O", 0.3244, 0.0398, 0.7001], ["Ga", 0.6723, 0.0245, 0.6722], ["N", 0.0004, 0.5183, 0.96], ["O", 0.0316, 0.7988, 0.8641], ["N", 0.8217, 0.6715, 0.6509], ["Al", 0.0535, 0.3129, 0.8961], ["O", 0.6884, 0.3536, 0.7984], ["O", 0.9503, 0.0183, 0.8519], ["O", 0.6613, 0.3448, 0.6452], ["Al", 0.3221, 0.5589, 0.7695], ["Ga", 0.2223, 0.2192, 0.7735], ["Al", 0.1879, 0.8475, 0.8931], ["O", 0.6945, 0.8568, 0.8057], ["Al", 0.4928, 0.8258, 0.9433], ["O", 0.3043, 0.6469, 0.6468], ["O", 0.0488, 0.3606, 0.6883], ["O", 0.4985, 0.9748, 0.9637], ["Al", 0.6279, 0.9597, 0.8254], ["O", 0.1748, 0.8481, 0.6459], ["N", 0.7558, 0.4045, 0.8544], ["Al", 0.6732, 0.3648, 0.891], ["O", 0.6406, 0.6963, 0.7026], ["Al", 0.98, 0.1832, 0.833], ["O", 0.4928, 0.2411, 0.9032], ["O", 0.6905, 0.1673, 0.699], ["O", 0.8381, 0.7067, 0.9626], ["O", 0.5338, 0.5108, 0.964], ["Al", 0.9886, 0.3839, 0.7645], ["O", 0.6429, 0.8091, 0.9626], ["O", 0.9922, 0.8588, 0.6941], ["O", 0.2916, 0.5217, 0.808], ["O", 0.9703, 0.3933, 0.8039], ["Ga", 0.1537, 0.0261, 0.709], ["O", 0.4904, 0.3986, 0.6931], ["O", 0.3607, 0.494, 0.868], ["O", 0.3135, 0.7789, 0.913], ["Al", 0.9473, 0.0293, 0.8935], ["Ga", 0.4989, 0.3336, 0.9418], ["Ga", 0.0482, 0.7505, 0.8242], ["O", 0.5114, 0.6726, 0.9177], ["Al", 0.4597, 0.8801, 0.8876], ["O", 0.0167, 0.5353, 0.6472], ["O", 0.6848, 0.0128, 0.7506], ["Al", 0.0542, 0.629, 0.7366], ["Al", 0.7904, 0.3119, 0.8239], ["O", 0.8308, 0.8901, 0.7508], ["O", 0.0425, 0.7113, 0.9155], ["O", 0.1997, 0.9968, 0.9122], ["O", 0.505, 0.01, 0.646], ["Al", 0.3388, 0.8603, 0.8339], ["Ga", 0.8606, 0.6984, 0.8889], ["O", 0.3903, 0.9402, 0.7495], ["O", 0.4997, 0.4864, 0.6437], ["O", 0.5991, 0.4921, 0.7558], ["O", 0.748, 0.4929, 0.7002], ["Ga", 0.8329, 0.4796, 0.9402], ["Al", 0.7461, 0.3378, 0.7163], ["Al", 0.8554, 0.0593, 0.7342], ["Al", 0.5692, 0.3274, 0.7691], ["Al", 0.6525, 0.4812, 0.665], ["Al", 0.1746, 0.1955, 0.9445], ["O", 0.1715, 0.2066, 0.6942], ["O", 0.1782, 0.3228, 0.6448], ["Al", 0.1539, 0.0586, 0.8285], ["O", 0.4862, 0.704, 0.753], ["O", 0.0397, 0.0155, 0.9621], ["O", 0.9889, 0.236, 0.7465], ["O", 0.159, 0.3248, 0.9644], ["O", 0.5197, 0.4952, 0.8266], ["Al", 0.0054, 0.1855, 0.6685], ["O", 0.3325, 0.19, 0.9636], ["O", 0.1565, 0.5534, 0.7567], ["N", 0.5024, 0.8196, 0.8522], ["O", 0.0239, 0.7516, 0.755], ["O", 0.9002, 0.4413, 0.7397], ["Al", 0.6583, 0.8468, 0.7667], ["Al", 0.4825, 0.7152, 0.7104], ["Al", 0.298, 0.1813, 0.8947], ["O", 0.5983, 0.9681, 0.9136], ["O", 0.3263, 0.6762, 0.9626], ["O", 0.1702, 0.4889, 0.9118], ["Al", 0.9844, 0.8835, 0.7654], ["O", 0.8721, 0.1482, 0.8975], ["Ga", 0.1739, 0.3655, 0.7178], ["O", 0.8415, 0.1663, 0.6466], ["O", 0.8609, 0.0354, 0.6946], ["O", 0.7319, 0.7294, 0.859], ["O", 0.1555, 0.8303, 0.9637], ["Al", 0.0368, 0.8622, 0.9401], ["O", 0.8514, 0.6751, 0.814], ["O", 0.8182, 0.1562, 0.9608], ["O", 0.7896, 0.1395, 0.8269], ["O", 0.1004, 0.6539, 0.698], ["O", 0.0583, 0.3487, 0.855], ["N", 0.1198, 0.1836, 0.9042], ["Ga", 0.5317, 0.6574, 0.8541], ["Ga", 0.3382, 0.3234, 0.667], ["Al", 0.6622, 0.6646, 0.9406], ["O", 0.6815, 0.8633, 0.6485], ["Al", 0.1631, 0.6386, 0.937], ["O", 0.8938, 0.8625, 0.9123], ["Al", 0.6158, 0.5296, 0.7189], ["O", 0.3444, 0.9345, 0.8693], ["N", 0.7219, 0.5418, 0.9135], ["Al", 0.8352, 0.8356, 0.8272], ["Ga", 0.3444, 0.0082, 0.6626], ["O", 0.3087, 0.5607, 0.7017], ["O", 0.3364, 0.1683, 0.6442], ["Ga", 0.0023, 0.7085, 0.6708], ["O", 0.2838, 0.3901, 0.7518], ["Al", 0.1352, 0.4943, 0.8272], ["Al", 0.747, 0.1403, 0.9252], ["Ga", 0.6938, 0.4956, 0.8274], ["Al", 0.1624, 0.5502, 0.6743], ["O", 0.9858, 0.9398, 0.8029], ["Al", 0.5511, 0.0431, 0.7293], ["O", 0.9944, 0.0254, 0.6465], ["O", 0.4879, 0.9767, 0.8089], ["Ga", 0.3557, 0.0057, 0.7826], ["O", 0.3881, 0.201, 0.7801], ["N", 0.2194, 0.9306, 0.8145], ["O", 0.6046, 0.2329, 0.7418], ["O", 0.6584, 0.3449, 0.9636], ["Al", 0.3494, 0.5094, 0.9084], ["O", 0.3588, 0.3564, 0.9206], ["Al", 0.3299, 0.368, 0.8366], ["Ga", 0.8195, 0.839, 0.6751], ["O", 0.7746, 0.313, 0.9142]]}, "structure_after_r2scan": {"lattice_angstrom": [[9.228, 5.328, 0.0], [-9.228, 5.328, 0.0], [0.0, 0.0, 44.946]], "sites_fractional": [["Si", 0.0017, 0.5053, 0.611], ["Si", 0.1668, 0.8333, 0.6089], ["Si", 0.9992, 0.0032, 0.6101], ["Si", 0.1701, 0.3329, 0.6086], ["Si", 0.3271, 0.6621, 0.6118], ["Si", 0.3347, 0.1681, 0.6075], ["Si", 0.4996, 0.499, 0.6082], ["Si", 0.6684, 0.837, 0.6112], ["Si", 0.5031, 0.0007, 0.609], ["Si", 0.6666, 0.3345, 0.6098], ["Si", 0.8318, 0.6675, 0.6117], ["Si", 0.8354, 0.1673, 0.6101], ["C", 0.1667, 0.6682, 0.5955], ["C", 0.3351, 0.0001, 0.5958], ["C", 0.1666, 0.1656, 0.5949], ["C", 0.3337, 0.5007, 0.5957], ["C", 0.4986, 0.8309, 0.5975], ["C", 0.5005, 0.3333, 0.5943], ["C", 0.6671, 0.6693, 0.5969], ["C", 0.833, 0.0007, 0.5954], ["C", 0.6689, 0.1678, 0.5963], ["C", 0.8343, 0.5023, 0.5965], ["C", 0.9992, 0.8347, 0.5971], ["C", 0.0021, 0.3361, 0.5972], ["Si", 0.1666, 0.6667, 0.5538], ["Si", 0.3337, 0.9997, 0.5534], ["Si", 0.1663, 0.1662, 0.5533], ["Si", 0.3332, 0.5003, 0.5537], ["Si", 0.4996, 0.8323, 0.5544], ["Si", 0.5001, 0.3333, 0.5531], ["Si", 0.6672, 0.6676, 0.5542], ["Si", 0.833, 0.9998, 0.5538], ["Si", 0.6674, 0.1669, 0.5539], ["Si", 0.8338, 0.5009, 0.5543], ["Si", 0.9992, 0.833, 0.5542], ["Si", 0.0002, 0.334, 0.5542], ["C", 0.1667, 0.5, 0.5398], ["C", 0.3333, 0.8333, 0.5398], ["C", 0.1667, 1.0, 0.5398], ["C", 0.3333, 0.3333, 0.5398], ["C", 0.5, 0.6667, 0.5398], ["C", 0.5, 0.1667, 0.5398], ["C", 0.6667, 0.5, 0.5398], ["C", 0.8333, 0.8333, 0.5398], ["C", 0.6667, 1.0, 0.5398], ["C", 0.8333, 0.3333, 0.5398], ["C", 0.0, 0.6667, 0.5398], ["C", 0.0, 0.1667, 0.5398], ["Si", 0.1667, 0.5, 0.4977], ["Si", 0.3333, 0.8333, 0.4977], ["Si", 0.1667, 1.0, 0.4977], ["Si", 0.3333, 0.3333, 0.4977], ["Si", 0.5, 0.6667, 0.4977], ["Si", 0.5, 0.1667, 0.4977], ["Si", 0.6667, 0.5, 0.4977], ["Si", 0.8333, 0.8333, 0.4977], ["Si", 0.6667, 1.0, 0.4977], ["Si", 0.8333, 0.3333, 0.4977], ["Si", 0.0, 0.6667, 0.4977], ["Si", 0.0, 0.1667, 0.4977], ["C", 0.1667, 0.6667, 0.4836], ["C", 0.3333, 0.0, 0.4836], ["C", 0.1667, 0.1667, 0.4836], ["C", 0.3333, 0.5, 0.4836], ["C", 0.5, 0.8333, 0.4836], ["C", 0.5, 0.3333, 0.4836], ["C", 0.6667, 0.6667, 0.4836], ["C", 0.8333, 0.0, 0.4836], ["C", 0.6667, 0.1667, 0.4836], ["C", 0.8333, 0.5, 0.4836], ["C", 0.0, 0.8333, 0.4836], ["C", 0.0, 0.3333, 0.4836], ["Si", 0.1667, 0.6667, 0.4416], ["Si", 0.3333, 0.0, 0.4416], ["Si", 0.1667, 0.1667, 0.4416], ["Si", 0.3333, 0.5, 0.4416], ["Si", 0.5, 0.8333, 0.4416], ["Si", 0.5, 0.3333, 0.4416], ["Si", 0.6667, 0.6667, 0.4416], ["Si", 0.8333, 0.0, 0.4416], ["Si", 0.6667, 0.1667, 0.4416], ["Si", 0.8333, 0.5, 0.4416], ["Si", 0.0, 0.8333, 0.4416], ["Si", 0.0, 0.3333, 0.4416], ["C", 1.0, 0.5, 0.4278], ["C", 0.1667, 0.8333, 0.4278], ["C", 0.0, 0.0, 0.4278], ["C", 0.1667, 0.3333, 0.4278], ["C", 0.3333, 0.6667, 0.4278], ["C", 0.3333, 0.1667, 0.4278], ["C", 0.5, 0.5, 0.4278], ["C", 0.6667, 0.8333, 0.4278], ["C", 0.5, 1.0, 0.4278], ["C", 0.6667, 0.3333, 0.4278], ["C", 0.8333, 0.6667, 0.4278], ["C", 0.8333, 0.1667, 0.4278], ["Si", 1.0, 0.5, 0.3856], ["Si", 0.1667, 0.8333, 0.3856], ["Si", 0.0, 0.0, 0.3856], ["Si", 0.1667, 0.3333, 0.3856], ["Si", 0.3333, 0.6667, 0.3856], ["Si", 0.3333, 0.1667, 0.3856], ["Si", 0.5, 0.5, 0.3856], ["Si", 0.6667, 0.8333, 0.3856], ["Si", 0.5, 1.0, 0.3856], ["Si", 0.6667, 0.3333, 0.3856], ["Si", 0.8333, 0.6667, 0.3856], ["Si", 0.8333, 0.1667, 0.3856], ["C", 0.1667, 0.6667, 0.3716], ["C", 0.3333, 0.0, 0.3716], ["C", 0.1667, 0.1667, 0.3716], ["C", 0.3333, 0.5, 0.3716], ["C", 0.5, 0.8333, 0.3716], ["C", 0.5, 0.3333, 0.3716], ["C", 0.6667, 0.6667, 0.3716], ["C", 0.8333, 0.0, 0.3716], ["C", 0.6667, 0.1667, 0.3716], ["C", 0.8333, 0.5, 0.3716], ["C", 0.0, 0.8333, 0.3716], ["C", 0.0, 0.3333, 0.3716], ["H", 0.1667, 0.6667, 0.3478], ["H", 0.3333, 0.0, 0.3478], ["H", 0.1667, 0.1667, 0.3478], ["H", 0.3333, 0.5, 0.3478], ["H", 0.5, 0.8333, 0.3478], ["H", 0.5, 0.3333, 0.3478], ["H", 0.6667, 0.6667, 0.3478], ["H", 0.8333, 0.0, 0.3478], ["H", 0.6667, 0.1667, 0.3478], ["H", 0.8333, 0.5, 0.3478], ["H", 0.0, 0.8333, 0.3478], ["H", 0.0, 0.3333, 0.3478], ["Si", 0.9982, 0.4997, 0.9981], ["Si", 0.1658, 0.8313, 0.0001], ["Si", 0.0053, 0.0008, 0.9995], ["Si", 0.1629, 0.3314, 0.0003], ["Si", 0.3296, 0.6644, 0.0004], ["Si", 0.3321, 0.1666, 0.0011], ["Si", 0.5039, 0.5004, 0.0008], ["Si", 0.6629, 0.829, 0.9999], ["Si", 0.4981, 0.9946, 0.9993], ["Si", 0.6644, 0.3322, 0.001], ["Si", 0.8348, 0.673, 0.9997], ["Si", 0.8302, 0.1636, 0.9972], ["C", 0.165, 0.6646, 0.0141], ["C", 0.3334, 0.9997, 0.0134], ["C", 0.1662, 0.1664, 0.0147], ["C", 0.3338, 0.4989, 0.0131], ["C", 0.4984, 0.8298, 0.0144], ["C", 0.4989, 0.3321, 0.0146], ["C", 0.6674, 0.6673, 0.0145], ["C", 0.8337, 0.998, 0.0117], ["C", 0.6653, 0.1648, 0.013], ["C", 0.8318, 0.5017, 0.0129], ["C", 0.001, 0.8344, 0.0143], ["C", 0.9959, 0.3314, 0.013], ["Si", 0.1661, 0.6659, 0.0558], ["Si", 0.3334, 0.9998, 0.0557], ["Si", 0.1661, 0.1661, 0.0562], ["Si", 0.3335, 0.4999, 0.0557], ["Si", 0.4996, 0.8325, 0.056], ["Si", 0.4997, 0.3329, 0.0564], ["Si", 0.6669, 0.6669, 0.0562], ["Si", 0.8336, 0.9998, 0.055], ["Si", 0.6667, 0.1662, 0.0554], ["Si", 0.8334, 0.5006, 0.0555], ["Si", 0.0, 0.8335, 0.056], ["Si", 0.9986, 0.3327, 0.0552], ["C", 0.1667, 0.5, 0.0699], ["C", 0.3333, 0.8333, 0.0699], ["C", 0.1667, 1.0, 0.0699], ["C", 0.3333, 0.3333, 0.0699], ["C", 0.5, 0.6667, 0.0699], ["C", 0.5, 0.1667, 0.0699], ["C", 0.6667, 0.5, 0.0699], ["C", 0.8333, 0.8333, 0.0699], ["C", 0.6667, 1.0, 0.0699], ["C", 0.8333, 0.3333, 0.0699], ["C", 0.0, 0.6667, 0.0699], ["C", 0.0, 0.1667, 0.0699], ["Si", 0.1667, 0.5, 0.112], ["Si", 0.3333, 0.8333, 0.112], ["Si", 0.1667, 1.0, 0.112], ["Si", 0.3333, 0.3333, 0.112], ["Si", 0.5, 0.6667, 0.112], ["Si", 0.5, 0.1667, 0.112], ["Si", 0.6667, 0.5, 0.112], ["Si", 0.8333, 0.8333, 0.112], ["Si", 0.6667, 1.0, 0.112], ["Si", 0.8333, 0.3333, 0.112], ["Si", 0.0, 0.6667, 0.112], ["Si", 0.0, 0.1667, 0.112], ["C", 0.1667, 0.6667, 0.1261], ["C", 0.3333, 0.0, 0.1261], ["C", 0.1667, 0.1667, 0.1261], ["C", 0.3333, 0.5, 0.1261], ["C", 0.5, 0.8333, 0.1261], ["C", 0.5, 0.3333, 0.1261], ["C", 0.6667, 0.6667, 0.1261], ["C", 0.8333, 0.0, 0.1261], ["C", 0.6667, 0.1667, 0.1261], ["C", 0.8333, 0.5, 0.1261], ["C", 0.0, 0.8333, 0.1261], ["C", 0.0, 0.3333, 0.1261], ["Si", 0.1667, 0.6667, 0.1681], ["Si", 0.3333, 0.0, 0.1681], ["Si", 0.1667, 0.1667, 0.1681], ["Si", 0.3333, 0.5, 0.1681], ["Si", 0.5, 0.8333, 0.1681], ["Si", 0.5, 0.3333, 0.1681], ["Si", 0.6667, 0.6667, 0.1681], ["Si", 0.8333, 0.0, 0.1681], ["Si", 0.6667, 0.1667, 0.1681], ["Si", 0.8333, 0.5, 0.1681], ["Si", 0.0, 0.8333, 0.1681], ["Si", 0.0, 0.3333, 0.1681], ["C", 1.0, 0.5, 0.1819], ["C", 0.1667, 0.8333, 0.1819], ["C", 0.0, 0.0, 0.1819], ["C", 0.1667, 0.3333, 0.1819], ["C", 0.3333, 0.6667, 0.1819], ["C", 0.3333, 0.1667, 0.1819], ["C", 0.5, 0.5, 0.1819], ["C", 0.6667, 0.8333, 0.1819], ["C", 0.5, 1.0, 0.1819], ["C", 0.6667, 0.3333, 0.1819], ["C", 0.8333, 0.6667, 0.1819], ["C", 0.8333, 0.1667, 0.1819], ["Si", 1.0, 0.5, 0.2241], ["Si", 0.1667, 0.8333, 0.2241], ["Si", 0.0, 0.0, 0.2241], ["Si", 0.1667, 0.3333, 0.2241], ["Si", 0.3333, 0.6667, 0.2241], ["Si", 0.3333, 0.1667, 0.2241], ["Si", 0.5, 0.5, 0.2241], ["Si", 0.6667, 0.8333, 0.2241], ["Si", 0.5, 1.0, 0.2241], ["Si", 0.6667, 0.3333, 0.2241], ["Si", 0.8333, 0.6667, 0.2241], ["Si", 0.8333, 0.1667, 0.2241], ["C", 0.1667, 0.6667, 0.2381], ["C", 0.3333, 0.0, 0.2381], ["C", 0.1667, 0.1667, 0.2381], ["C", 0.3333, 0.5, 0.2381], ["C", 0.5, 0.8333, 0.2381], ["C", 0.5, 0.3333, 0.2381], ["C", 0.6667, 0.6667, 0.2381], ["C", 0.8333, 0.0, 0.2381], ["C", 0.6667, 0.1667, 0.2381], ["C", 0.8333, 0.5, 0.2381], ["C", 0.0, 0.8333, 0.2381], ["C", 0.0, 0.3333, 0.2381], ["H", 0.1667, 0.6667, 0.2619], ["H", 0.3333, 0.0, 0.2619], ["H", 0.1667, 0.1667, 0.2619], ["H", 0.3333, 0.5, 0.2619], ["H", 0.5, 0.8333, 0.2619], ["H", 0.5, 0.3333, 0.2619], ["H", 0.6667, 0.6667, 0.2619], ["H", 0.8333, 0.0, 0.2619], ["H", 0.6667, 0.1667, 0.2619], ["H", 0.8333, 0.5, 0.2619], ["H", 0.0, 0.8333, 0.2619], ["H", 0.0, 0.3333, 0.2619], ["O", 0.2908, 0.1783, 0.8551], ["O", 0.5259, 0.8795, 0.7007], ["O", 0.1222, 0.0391, 0.7491], ["N", 0.1557, 0.2092, 0.8124], ["O", 0.1705, 0.655, 0.8324], ["O", 0.3263, 0.0301, 0.7005], ["Ga", 0.6676, 0.0116, 0.6719], ["N", 0.9992, 0.5109, 0.9604], ["O", 0.0317, 0.7832, 0.8642], ["N", 0.8226, 0.6661, 0.6512], ["Al", 0.0517, 0.2998, 0.8958], ["O", 0.6865, 0.3338, 0.7983], ["O", 0.9538, 0.0038, 0.8521], ["O", 0.6604, 0.3411, 0.6455], ["Al", 0.3188, 0.5431, 0.7694], ["Ga", 0.222, 0.2051, 0.7738], ["Al", 0.1891, 0.8367, 0.8935], ["O", 0.6908, 0.8361, 0.8054], ["Al", 0.4876, 0.8191, 0.9439], ["O", 0.3019, 0.6403, 0.6473], ["O", 0.0434, 0.3494, 0.6889], ["O", 0.4965, 0.9696, 0.964], ["Al", 0.6257, 0.9407, 0.8249], ["O", 0.1741, 0.8423, 0.6463], ["N", 0.752, 0.3833, 0.8546], ["Al", 0.6716, 0.3507, 0.8913], ["O", 0.6343, 0.679, 0.7035], ["Al", 0.9798, 0.1662, 0.8326], ["O", 0.4909, 0.2314, 0.9037], ["O", 0.6886, 0.1523, 0.6993], ["O", 0.837, 0.703, 0.9628], ["O", 0.5349, 0.5052, 0.9643], ["Al", 0.9834, 0.3677, 0.7645], ["O", 0.6381, 0.8018, 0.9629], ["O", 0.9957, 0.8508, 0.6942], ["O", 0.2898, 0.505, 0.8078], ["O", 0.9677, 0.3751, 0.804], ["Ga", 0.1559, 0.0181, 0.7091], ["O", 0.4873, 0.3855, 0.6935], ["O", 0.359, 0.4781, 0.8679], ["O", 0.3151, 0.7677, 0.9139], ["Al", 0.9482, 0.0171, 0.8936], ["Ga", 0.4985, 0.3275, 0.942], ["Ga", 0.0475, 0.7338, 0.8243], ["O", 0.5105, 0.6609, 0.9176], ["Al", 0.4598, 0.8627, 0.8876], ["O", 0.0147, 0.5279, 0.6474], ["O", 0.6823, 0.9955, 0.7507], ["Al", 0.0509, 0.6136, 0.7367], ["Al", 0.7873, 0.2918, 0.824], ["O", 0.8309, 0.8764, 0.7509], ["O", 0.0448, 0.7018, 0.916], ["O", 0.1999, 0.9859, 0.9122], ["O", 0.5042, 0.0045, 0.6464], ["Al", 0.338, 0.8433, 0.8339], ["Ga", 0.8616, 0.6864, 0.8893], ["O", 0.3885, 0.9246, 0.75], ["O", 0.4993, 0.4829, 0.6445], ["O", 0.5969, 0.4755, 0.7564], ["O", 0.7448, 0.4804, 0.7006], ["Ga", 0.8312, 0.4658, 0.9405], ["Al", 0.7428, 0.3235, 0.7159], ["Al", 0.8525, 0.0437, 0.734], ["Al", 0.5674, 0.3104, 0.7692], ["Al", 0.6515, 0.4767, 0.6655], ["Al", 0.1756, 0.191, 0.9448], ["O", 0.1691, 0.1962, 0.6944], ["O", 0.1753, 0.3168, 0.6454], ["Al", 0.1513, 0.0404, 0.8291], ["O", 0.4817, 0.688, 0.753], ["O", 0.0401, 0.0098, 0.9623], ["O", 0.9849, 0.2199, 0.7468], ["O", 0.1573, 0.3189, 0.9647], ["O", 0.5186, 0.4761, 0.8272], ["Al", 0.0025, 0.1779, 0.6687], ["O", 0.3322, 0.1856, 0.964], ["O", 0.1522, 0.5364, 0.7567], ["N", 0.5009, 0.8023, 0.8522], ["O", 0.0228, 0.7355, 0.756], ["O", 0.896, 0.4266, 0.7398], ["Al", 0.6559, 0.8284, 0.766], ["Al", 0.4794, 0.7, 0.71], ["Al", 0.2964, 0.1695, 0.8952], ["O", 0.5961, 0.9564, 0.9138], ["O", 0.324, 0.6693, 0.9632], ["O", 0.1682, 0.4765, 0.9115], ["Al", 0.9843, 0.8693, 0.7651], ["O", 0.8711, 0.134, 0.8979], ["Ga", 0.1692, 0.352, 0.718], ["O", 0.8404, 0.1593, 0.6469], ["O", 0.8609, 0.0241, 0.6945], ["O", 0.7311, 0.7156, 0.8592], ["O", 0.1538, 0.825, 0.9643], ["Al", 0.0361, 0.854, 0.9405], ["O", 0.8498, 0.6556, 0.8148], ["O", 0.8168, 0.1494, 0.9612], ["O", 0.7884, 0.12, 0.827], ["O", 0.0986, 0.642, 0.6983], ["O", 0.0564, 0.3319, 0.8548], ["N", 0.1196, 0.1728, 0.9046], ["Ga", 0.5305, 0.6403, 0.8535], ["Ga", 0.3371, 0.3183, 0.6672], ["Al", 0.6609, 0.6588, 0.9411], ["O", 0.6812, 0.856, 0.6485], ["Al", 0.1607, 0.6264, 0.9371], ["O", 0.8946, 0.8512, 0.9124], ["Al", 0.612, 0.5153, 0.7197], ["O", 0.3441, 0.9164, 0.8694], ["N", 0.723, 0.5298, 0.9136], ["Al", 0.8323, 0.8156, 0.8267], ["Ga", 0.3433, 0.0027, 0.6626], ["O", 0.3046, 0.5458, 0.7015], ["O", 0.3347, 0.1627, 0.6447], ["Ga", 0.003, 0.6985, 0.6707], ["O", 0.2797, 0.3744, 0.7519], ["Al", 0.1334, 0.4772, 0.8269], ["Al", 0.7463, 0.1275, 0.9255], ["Ga", 0.6921, 0.475, 0.8272], ["Al", 0.1599, 0.539, 0.6744], ["O", 0.9837, 0.9211, 0.8029], ["Al", 0.5483, 0.0267, 0.7294], ["O", 0.9915, 0.0156, 0.6467], ["O", 0.4868, 0.9615, 0.8093], ["Ga", 0.3535, 0.9903, 0.7831], ["O", 0.3873, 0.1865, 0.7808], ["N", 0.2183, 0.914, 0.8151], ["O", 0.6025, 0.2169, 0.7418], ["O", 0.6571, 0.3384, 0.9638], ["Al", 0.3487, 0.4987, 0.908], ["O", 0.3567, 0.3472, 0.9211], ["Al", 0.3284, 0.3499, 0.8367], ["Ga", 0.8331, 0.8414, 0.6727], ["O", 0.7725, 0.2993, 0.9147]]}, "definitions": "The barrier for holes is the channel's valence edge less the insulator's, and that for electrons is the insulator's conduction edge less the channel's. By our own rule, the glass's valence edge passes over one filled level for every 20 anions, which in oxides usually puts it 0.2 to 0.7 eV under the highest, and with nitrogen can put it further. Its conduction edge passes over up to as many empty levels that are spread over fewer than ten atoms.", "run_times": ["r²SCAN and HSE06 on the channel's crystal (8 atoms): 8 s on 16 vCPUs (Intel Xeon).", "melt, quench and vibrations of the glass with PET-MAD, 6 runs (124 atoms): 2,344 to 2,467 s each on 4 vCPUs (AMD EPYC).", "r²SCAN relaxation of the glass in the DFT code, 6 runs (124 atoms): 138 to 359 s each on 16 vCPUs (AMD EPYC).", "levels of the glass in the DFT code, once with HSE06 and twice with dielectric-dependent PBE0, 6 runs (124 atoms): 211 to 644 s each on 16 vCPUs (AMD EPYC, Intel Xeon).", "melt and quench of the insulator on the channel with PET-MAD, 10 runs (301 atoms): 764 to 3,378 s each on 16 vCPUs (AMD EPYC, Intel Xeon).", "r²SCAN relaxation of the stack in the DFT code, 10 runs (397 atoms): 157 to 573 s each on 16 vCPUs (AMD EPYC, Intel Xeon)."]}